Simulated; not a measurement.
{"formula": "Ba6Zn2N", "space_group": "P2_1/c", "property": "Bader charges", "method": {"name": "r²SCAN, with Bader's analysis of the density", "program": "our DFT code", "known_error": "In our tests on over 100 crystals, our DFT code's and VASP's mean charges of an element differed by 0.01 e in the median, and by about 0.3 e at most, in perchlorates, where our DFT code's match a calculation with all the electrons."}, "notes": ["Sites are numbered by element in the order of the structure's list, and are given only where an element's atoms differ by 0.05 e or more.", "A Bader charge is not an oxidation state: in a salt it's usually smaller, and in an alloy it also counts how the atoms share the space.", "Our own script averages the atoms' charges, and gives any maximum of the density on a bond between two like atoms of a non-metal or metalloid to those atoms.", "The remaining notes are on the crystal's structure and ground state.", "r²SCAN can give a metal moments that are too large, or that the real one lacks, and can choose the wrong order."], "caution": "Some of these results are doubtful; see the notes after them.", "structure": {"cell": {"a": 7.861, "b": 8.459, "c": 13.383, "beta": 125.05}, "sites": [["Ba", "4e", 0.1334, 0.0206, 0.236], ["Ba", "4e", 0.2263, 0.7236, 0.049], ["Ba", "4e", 0.3345, 0.183, 0.0507], ["Zn", "4e", 0.2765, 0.0768, 0.7493], ["N", "2a", 0, 0, 0]], "relaxed_in": "r²SCAN", "starting_structure": "a calculated one from the Alexandria database"}, "values": {"mean_charges_e": null}, "ground_state": {"method": "r²SCAN", "program": "our DFT code", "energy_above_hull_meV_per_atom": 25, "magnetic_order": "ferrimagnetic"}, "notes_on_the_results": {"notes": ["A run for this analysis departs from the ground state's: a moment differs by 0.53 μB. So one of the two isn't converged, or they are in different states. For that reason its figures, which follow, don't count as the crystal's values.", "Bader charges, in e, as each element's mean: Ba +0.94, Zn −1.74 and N −1.86.", "The density has maxima away from the nuclei, whose 0.29 electrons per formula unit belong to no atom.", "Where an element's atoms differ, their charges by site are: Ba1 +0.89, Ba2 +0.95 and Ba3 +0.97.", "The atoms' regions have mean volumes, in Å³, of: Ba 38.0, Zn 54.4 and N 19.9. They leave out 2% of the cell, where the density is under 0.001 electrons per bohr³ or belongs to no atom.", "The remaining notes are on the crystal's structure and ground state.", "In its magnetic order, a distortion shifts atoms by up to 0.02 Å, which is averaged out in the structure that is given."]}, "run_times": {"this_property": ["Our DFT code, r²SCAN single point with Bader charges (18 atoms, 144 k-points, spin-polarised): 30 min on 16 vCPUs (AMD EPYC)."]}}